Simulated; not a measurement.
{"formula": "ZnSe", "crystal": "ZnSe", "space_group": "F-43m", "property": "how much a point defect lowers the lattice thermal conductivity", "of": {"defect": "Ge on Se's site", "site": "4c (0.25, 0.25, 0.25)", "charge": 0, "unpaired_electrons": 2, "masses_amu": {"Ge": 72.6, "Se": 79.0}, "1e20_per_cm3_as_percent_of_the_atoms": 0.23}, "method": {"programs": "VASP 6.6.1, with our own scripts for the relaxations and force constants", "steps": ["The defect's spin and starting structure were taken from a separate search of ours in VASP, among several structures.", "The aim was to relax it in r²SCAN in supercells of 64 and 216 sites, and in HSE06 and PBEsol in 64, and to take its force constants from moving the nearby atoms by ±0.02 Å, for its scattering of phonons. The runs have a cutoff of 420 eV and one k-point, away from Γ, but for r²SCAN's relaxation in the small supercell, which has 4 symmetric ones."], "sites_in_the_supercells": {"small": 64, "large": 216}}, "no_result": "Its force constants in r²SCAN, in the small supercell, leave one distortion unstable, but relaxing along that gained under 1 meV. So either its well is too flat for these force constants to resolve, or the single k-point has softened it, and no harmonic scattering rates can be given.", "structure": {"host": {"cell_in_Å": {"r²SCAN": {"a": 5.667}, "HSE06": {"a": 5.701}, "PBEsol": {"a": 5.64}}, "sites_in_r²SCAN": [["Zn", "4a", 0.0, 0.0, 0.0], ["Se", "4c", 0.25, 0.25, 0.25]], "starting_structure": "a measured one from the Crystallography Open Database"}}, "run_times": ["r²SCAN relaxation in VASP, 11 runs (64 atoms): 237 to 2,121 s each on 32 vCPUs (AMD EPYC, Intel Xeon).", "r²SCAN force constants in VASP, 9 runs (64 atoms): 926 to 1,893 s each on 32 vCPUs (AMD EPYC, Intel Xeon).", "the change in the force constants, and the supercell's stability, 4 runs: 1 to 2 s each on 4 vCPUs (Intel Xeon)."]}